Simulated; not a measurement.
{"formula": "MgCu2In", "space_group": "P6_3/mmc", "property": "plasma frequency and Fermi velocity", "method": {"name": "r²SCAN", "program": "The DFT code and BoltzTraP2 26.3.1", "known_error": "In our tests on 28 metals, its plasma frequencies missed the measured ones by 13% in the median and were mostly too high, most of all in the magnets Fe and FeSn, at 1.7 and 2.6 times the measured."}, "notes": ["BoltzTraP2 interpolated the bands from 819 irreducible k-points. The sums over the Fermi surface are at 300 K, without spin–orbit coupling. The plasma frequency is Drude's, unscreened. All electrons are taken to have one mean free path λ, which isn't calculated. Correlations that make electrons heavier are left out."], "caution": "The crystal's structure or ground state is in some doubt; see the notes after the results.", "structure": {"cell": {"a": 4.372, "c": 7.965}, "sites": [["Mg", "2c", "1/3", "2/3", 0.25], ["Cu", "4f", "1/3", "2/3", 0.5924], ["In", "2a", 0, 0, 0]], "relaxed_in": "r²SCAN", "starting_structure": "a calculated one from the Alexandria database"}, "values": {"plasma_frequency_eV": 7.07, "rms_fermi_velocity_1e5_m_per_s": 11.1, "resistivity_times_mean_free_path_1e-16_ohm_m2": 11.2, "lowest_plasma_frequency_eV": 5.57, "highest_plasma_frequency_eV": 7.72, "resistivity_times_mean_free_path_along_best_axis_1e-16_ohm_m2": 9.71, "resistivity_times_mean_free_path_along_worst_axis_1e-16_ohm_m2": 16.3}, "ground_state": {"method": "r²SCAN", "program": "dft", "energy_above_hull_meV_per_atom": 21, "magnetic_order": "none"}, "notes_on_the_results": {"notes": ["The plasma frequency is 7.72 eV in the ab plane and 5.57 along c, with a root mean square of 7.07. On their own k-mesh, these sums have 0.26 states per eV and atom at the Fermi level.", "The resistivity times λ is 9.71 × 10⁻¹⁶ Ω m² in the ab plane and 16.3 along c, with a harmonic mean of 11.2.", "The remaining notes are on the crystal's structure and ground state.", "Learned potentials relaxed some other structures of this formula and put them higher, and DFT didn't calculate them, so one may still be lower."]}, "run_times": {"this_property": ["r²SCAN single point with band energies, 2 runs (8 atoms, 405 k-points): 17 s (bands at 64 k-points) and 21 s (bands at 135 k-points) on 4 vCPUs (AMD EPYC).", "r²SCAN single point with band energies, 5 runs (8 atoms, 405 k-points): from 10 s (bands at 320 k-points) to 15 s (bands at 819 k-points) on 16 vCPUs (AMD EPYC), summing to 61 s.", "BoltzTraP2, band interpolation and Boltzmann transport, 4 runs (8 atoms, 6 bands): from 14 s (336 irreducible k-points) to 20 s (819 irreducible k-points) on 4 vCPUs (AMD EPYC), summing to 65 s.", "Together these used 23 vCPU-minutes."]}}